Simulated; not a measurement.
{"formula": "Sr2GaSiP", "space_group": "P2_1/m", "property": "point defect", "of": {"defect": "Li on Sr's site", "site": ["Sr", "2e", 0.1842, 0.25, 0.4029]}, "method": {"name": "DD-RSH-CAM supercell at one k-point, with the atoms held where r²SCAN+rVV10 left them after a search in PBEsol, and corrected for its size", "program": "VASP 6.6.1, with our DFT code for the band gap and the permittivities, and pydefect 0.10.1 for the correction", "known_error": "Four deep acceptors' levels were 0.4 to 1.2 eV deeper than measured."}, "notes": ["Only the nearest neighbours are listed, so longer bonds may be left out.", "A shallow level's depth isn't the hybrid's own, since the model takes its mass and permittivity from the study in r²SCAN."], "caution": "Some of these results are doubtful; see the notes after them.", "values": {"host_band_gap_eV": 0.42, "stable_charges": [0, -1], "transition_levels": [{"charges": "0/-1", "above_valence_band_eV": 0.0, "below_conduction_band_eV": 0.42, "kind": "shallow acceptor"}]}, "structure": {"cell": {"a": 7.446, "b": 4.199, "c": 9.317, "beta": 107.5}, "sites": [["Sr", "2e", 0.1842, 0.25, 0.4029], ["Sr", "2e", 0.231, 0.25, 0.964], ["Ga", "2e", 0.5024, 0.25, 0.7344], ["Si", "2e", 0.68, 0.25, 0.3004], ["P", "2e", 0.823, 0.25, 0.8232]], "relaxed_in": "r²SCAN+rVV10", "starting_structure": "a calculated one from the Alexandria database"}, "ground_state": {"method": "r²SCAN+rVV10", "program": "our DFT code", "energy_above_hull_meV_per_atom": 102, "magnetic_order": "none"}, "notes_on_the_results": {"notes": ["Charges from +1 to −1 were calculated, in a supercell of 50 atoms whose images lie 10.9 Å apart. There, at one mean-value k-point, away from Γ, VASP relaxed ten defect structures with PBEsol, and then, with r²SCAN+rVV10, the best at each charge that the defect held. A relaxation stops, often at its first step in the second functional, once it is predicted to gain under 4 meV more in the first or 8 meV in the second, and that gain is counted. One that runs out of steps may have up to 50 meV left. The size correction (after Kumagai and Oba) uses a static permittivity of 17 to 26 by axis. Of two sites it is on the one that is lowest at a charge of −1, by 0.03 eV in PBEsol. Its other charges were started only there, and on another site its levels may differ.", "VASP then ran DD-RSH-CAM on three of the defect's structures and on the perfect cell, with the atoms held. Those are the states that were stable in r²SCAN or might become so, and the hybrid hasn't tested any other charge. The valence-band top is the perfect cell's highest level, moved by r²SCAN's step from its k-point to the true top, and the gap of 0.4 eV is DD-RSH-CAM's by our DFT code. DD-RSH-CAM's share of exact exchange falls from 100% at short range to 8% at long range, which is the inverse of the crystal's electronic permittivity, and is half way between at 0.4 Å.", "As the Fermi level rises through the gap, the defect's charge goes from 0 to −1. (0/−1) is shallow: no deeper state of its hole was found, and a hydrogen-like model with a calculated band mass of 0.26 free-electron masses binds it by under 0.01 eV. No positive state was found to be stable in the gap (though the crossing (+1/−1) lies only 0.03 eV inside the valence band).", "Counting from the valence-band top, the study from r²SCAN+rVV10's energies, in HSE06's gap of 0.4 eV, has (0/−1) shallow, under 0.01 eV from the valence-band top by a hydrogen-like model.", "At a charge of −1, it has 2 P at 2.53 Å and 1 Si at 3.74 Å, where Sr had 2 P at 2.96 Å, 1 Ga at 3.28 Å and 3 Si at 3.38 to 3.59 Å (of which 1 Ga is now 3.58 Å away and 2 Si are now 3.87 to 3.92 Å away), and lies 0.6 Å off the site.", "In DD-RSH-CAM some of the charge is in a band at a charge of 0, so that state is left out.", "These further numbers aren't settled. A state at a charge of 0 isn't counted, since some of the charge is in a band. If it is counted, then by DD-RSH-CAM's own states, at +1, 0 and −1, (0/−1) lies 0.22 eV inside the valence band. The energy of so spread a hole depends on the cell. At its one k-point, the perfect crystal's highest filled level lies 0.51 eV below the valence-band top, and the hole gains up to 0.13 eV by exchange with itself.", "The remaining notes are on the crystal's structure and ground state.", "In r²SCAN+rVV10, a gap as narrow as this crystal's is often half the real one, or less."]}, "run_times": {"this_property": ["Our DFT code, r²SCAN DFPT permittivity and Born charges with their ground state (10 atoms, 144 k-points, further k-points of its own for the field's response): 2.9 min on 16 vCPUs (Intel Xeon).", "Our DFT code, RPA@r²SCAN dielectric matrix at one q-point with its ground state (10 atoms, 2 k-points, 1,159 empty bands, 150 eV screening cutoff): 27 s on 16 vCPUs (Intel Xeon).", "Our DFT code, DD-RSH-CAM single point (10 atoms, 70 k-points): 4.1 min on 16 vCPUs (Intel Xeon).", "Our DFT code, DD-RSH-CAM's screened stand-in single point with band energies, 4 runs (10 atoms, 70 k-points): from 3.9 min (bands at 3 k-points) to 11 min (bands at 14 k-points) on 16 vCPUs (Intel Xeon), summing to 26 min.", "Our DFT code, r²SCAN single point, 2 runs (10 atoms): 6 s (36 k-points) and 14 s (144 k-points) on 4 vCPUs (AMD EPYC).", "Our DFT code, r²SCAN single point with band energies (10 atoms, 90 k-points, bands at 157 k-points): 9 s on 16 vCPUs (AMD EPYC).", "Our DFT code, r²SCAN single point with band energies, 2 runs (10 atoms): 15 s (90 k-points, bands at 35 k-points) and 36 s (72 k-points, bands at 4 k-points) on 4 vCPUs.", "Our DFT code, HSE06 single point with band energies, 4 runs (10 atoms, 70 k-points): from 1.9 min (bands at 4 k-points) to 9.0 min (bands at 8 k-points) on 16 vCPUs, summing to 18 min.", "Our DFT code, r²SCAN DFPT Γ-point phonons, permittivity and Born charges with their ground state (10 atoms, 144 k-points, further k-points of its own for the field's response): 3.4 min on 16 vCPUs (AMD EPYC).", "pydefect, finite-size charge corrections, 15 runs: 2 to 4 s each on 4 vCPUs (AMD EPYC), summing to 34 s.", "Its runs, timed or not, include those on the perfect crystal, and the semilocal search for the defect's structures."]}}